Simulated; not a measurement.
{"formula": "KPb2Cl5", "space_group": "P2_1/c", "property": "the optical frequencies, with the atoms that move in each", "method": {"name": "lattice dynamics at Γ, starting from the crystal as relaxed in PBEsol", "program": "our DFT code", "run_in": "PBEsol", "as_run": ["Our DFT code calculated the vibrations at Γ by perturbation theory in PBEsol, for the relaxed crystal."], "in_general": "The harmonic frequencies at the zone centre of the primitive cell are calculated in the ground state's own method and magnetic order, for a metal or an insulator. They leave out the longitudinal shift, anharmonicity and the rest of the zone, so they can't show that a crystal is stable. Against 15 or more crystals' measurements, r²SCAN's and HSE06's highest frequency was typically 2 or 3% off, more if soft. Our DFT code gives the force constants, or VASP the forces on displaced atoms, from which our own scripts take them. The scripts impose the crystal's symmetry and the acoustic sum rule, and find the modes."}, "notes": ["Our DFT code calculated the vibrations at Γ by perturbation theory in PBEsol, for the relaxed crystal."], "values": {"lowest_optical_vibration_at_Γ_in_cm⁻¹": 30, "highest_vibration_at_Γ_without_the_longitudinal_shift_in_cm⁻¹": 213}, "structure": {"cell": {"a": 8.773, "b": 7.854, "c": 12.451, "beta": 89.96}, "sites": [["K", "4e", 0.0089, 0.0461, 0.3292], ["Pb", "4e", 0.2469, 0.5684, 0.4939], ["Pb", "4e", 0.5061, 0.0111, 0.3235], ["Cl", "4e", 0.0402, 0.174, 0.0867], ["Cl", "4e", 0.2669, 0.6915, 0.7201], ["Cl", "4e", 0.275, 0.1588, 0.8136], ["Cl", "4e", 0.2771, 0.5423, 0.9982], ["Cl", "4e", 0.4573, 0.165, 0.1006]], "relaxed_in": "PBEsol", "starting_structure": "a measured one from the Crystallography Open Database"}, "notes_on_the_results": {"notes": ["Optical vibrations at Γ in cm⁻¹, each with the element that has the largest share of its kinetic energy: 30 (92% Pb), 33 (77% Pb), 34 (84% Pb), 36 (87% Pb), 38 (91% Pb), 38 (81% Pb), 38 (85% Pb), 41 (55% Pb), 41 (78% Pb), 43 (55% Pb), 44 (74% Pb), 44 (72% Pb), 49 (62% Pb), 49 (74% Pb), 52 (45% Pb), 53 (63% Pb), 56 (63% Pb), 57 (73% Pb), 61 (63% Pb), 63 (51% Cl), 65 (70% Pb), 66 (56% Pb), 70 (39% Cl), 71 (74% Cl), 72 (46% Pb), 73 (38% Pb), 74 (54% Cl), 76 (47% K), 78 (72% Cl), 80 (68% Cl), 82 (53% Pb), 87 (46% Pb), 87 (69% Cl), 88 (63% Cl), 88 (46% Cl), 88 (66% K), 95 (50% Cl), 99 (68% Cl), 101 (43% Cl), 101 (72% Cl), 103 (47% K), 103 (63% K), 103 (58% Cl), 107 (48% K), 108 (82% Cl), 109 (89% Cl), 109 (73% Cl), 111 (56% Cl), 113 (78% Cl), 113 (91% Cl), 114 (50% K), 116 (85% Cl), 123 (45% K), 124 (87% Cl), 124 (97% Cl), 124 (71% Cl), 125 (93% Cl), 125 (93% Cl), 127 (97% Cl), 129 (92% Cl), 131 (95% Cl), 131 (76% Cl), 133 (92% Cl), 136 (94% Cl), 136 (97% Cl), 140 (94% Cl), 143 (98% Cl), 144 (92% Cl), 148 (97% Cl), 149 (93% Cl), 150 (97% Cl), 153 (97% Cl), 153 (99% Cl), 153 (85% Cl), 155 (94% Cl), 157 (94% Cl), 159 (97% Cl), 160 (97% Cl), 162 (98% Cl), 163 (94% Cl), 170 (91% Cl), 171 (96% Cl), 172 (95% Cl), 174 (95% Cl), 184 (95% Cl), 191 (95% Cl), 194 (94% Cl), 194 (98% Cl), 202 (96% Cl), 205 (97% Cl), 207 (95% Cl), 212 (96% Cl), 213 (99% Cl). In a polar crystal these are the transverse frequencies.", "Each element's frequency in cm⁻¹, if one of its atoms moved in every primitive cell, all in step, with the other atoms held, as a root mean square over sites and directions: K 94, Pb 68 and Cl 138. The root mean square of all the frequencies at Γ, with the three acoustic ones as zero, is 119 cm⁻¹."]}, "run_times": {"this_calculation": ["Our DFT code, PBEsol DFPT Γ-point phonons with their ground state (32 atoms, 18 k-points): 11 min on 16 vCPUs (AMD EPYC)."]}}